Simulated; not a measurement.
{"formula": "Ca3BiN", "space_group": "Pm-3m", "property": "point defect", "of": {"defect": "C on Bi's site"}, "method": {"name": "r²SCAN supercell at one k-point, searched from several starting structures in PBEsol, corrected for its size, and set against HSE06's band edges", "program": "VASP 6.6.1, with our DFT code for the band edges and the permittivity, and pydefect 0.10.1 for the correction", "known_error": "Twenty-four acceptors' levels were 0.26 eV from measured ones on average, and mostly too deep; formation energies were 0.5 eV off for Schottky and Frenkel pairs, nearly all in halides, and a like calculation of neutral oxygen vacancies was 0.8 eV off."}, "notes": ["Charges from +1 to −1 were calculated, in a supercell of 50 atoms whose images lie 10.9 Å apart. There, at one mean-value k-point, away from Γ, VASP relaxed ten defect structures with PBEsol, and then, with r²SCAN, the best at each charge that the defect held. A relaxation stops, often at its first step in the second functional, once it is predicted to gain under 4 meV more in the first or 8 meV in the second, and that gain is counted. One that runs out of steps may have up to 50 meV left. The size correction (after Kumagai and Oba) uses a static permittivity of 24.", "N₂ is taken as no richer than at 1000 K and 1 bar, and all else is at 0 K.", "Only the nearest neighbours are listed, so longer bonds may be left out.", "The remaining notes are on the crystal's structure and ground state.", "The ground state's two gaps alone don't show whether spin–orbit coupling has inverted the bands.", "Without spin–orbit coupling, the gap in r²SCAN of a compound of Pb, Bi or Po can be far wider than the real one, as it is in PbTe and Bi₂Te₃.", "With spin–orbit coupling a gap in r²SCAN is usually too narrow, unless the bands are inverted, so it needn't be nearer the real one than the gap without."], "caution": "Some of these results are doubtful; see the notes after them.", "structure": {"cell": {"a": 4.885}, "sites": [["Ca", "3c", 0, 0.5, 0.5], ["Bi", "1a", 0, 0, 0], ["N", "1b", 0.5, 0.5, 0.5]], "relaxed_in": "r²SCAN", "starting_structure": "a measured one from the Crystallography Open Database"}, "values": {"host_band_gap_eV": 1.05, "stable_charges": [0, -1], "transition_levels": [{"charges": "0/-1", "above_valence_band_eV": 0.3, "below_conduction_band_eV": 0.75}], "formation_energy_with_fermi_level_at_valence_band_top_eV": {"+1": 3.46, "0": 3.44, "-1": 3.74}, "formation_energy_with_fermi_level_in_mid_gap_eV": 3.22, "growth_for_these_energies": {"favours_the_defect": "most", "chemical_potentials_from_elements_at_0_K_eV": {"C": -0.47, "Bi": -3.4}, "in_equilibrium_with": ["elemental Ca", "solid Ca₂N from the Materials Project", "solid Ca₂C₃ from our own calculations"]}, "unpaired_electrons": {"0": 1, "-1": 0}, "capture_of_a_carrier": {"charge_before": 0, "captures": "electron", "zero_phonon_line_eV": 0.75, "relaxation_energy_eV": 0.41, "mean_phonon_energy_meV": 36, "huang_rhys_factor": 11.5, "classical_barrier_to_nonradiative_capture_eV": 0.07, "emission_peak_if_radiative_eV": null, "emission_width_at_300_K_eV": null}}, "ground_state": {"method": "r²SCAN", "program": "our DFT code", "energy_above_hull_meV_per_atom": 0, "magnetic_order": "none"}, "notes_on_the_results": {"notes": ["Aligned by the mean electrostatic potential, HSE06's valence-band top lies 0.25 eV below r²SCAN's, and its conduction-band bottom 0.10 eV above r²SCAN's, whose gap is 0.70 eV with the supercell's settings. These values leave out spin–orbit coupling, which narrows the ground state's gap by 0.34 eV. Unless it is said below, a deep level stays put while those edges move, so its depth changes by that edge's shift.", "No positive state was found to be stable in the gap (though the crossing (+1/0) lies only 0.02 eV inside the valence band).", "At a charge of −1, it has 8 Ca at 2.65 to 3.54 Å, where Bi had 12 Ca at 3.45 Å (of which 4 Ca are now 4.08 to 4.18 Å away), and lies 0.9 Å off the site. At a charge of 0, with one unpaired electron and 72% of the atoms' spin on one C, it has 8 Ca at 2.70 to 3.62 Å, where Bi had 12 Ca at 3.45 Å (of which 4 Ca are now 4.12 to 4.22 Å away), and lies 0.9 Å off the site.", "At a charge of 0 the defect can capture an electron from the conduction-band bottom, which frees 0.75 eV. The atoms then move, by 2.1 amu^½ Å in mass-weighted distance, and give 0.41 eV to phonons, so the emission peaks at 0.34 eV. Of that relaxation, 0.14 eV is the correction for the cell's size, mostly for the ions' polarisation beyond it. The motion and its forces are only those within the cell. By the forces that set off that motion, the phonons' mean energy is 36 meV, and so the Huang–Rhys factor is 11. That makes the band 0.28 eV wide at half its height in the cold, and 0.37 eV at 300 K. The two states' parabolas cross 0.07 eV up, which is the classical barrier to capture without light. Any error in HSE06's gap passes into these energies. Stiff modes rule the phonons' mean energy, so the Huang–Rhys factor is a lower bound. By these energies so much of what the capture frees goes to phonons that it would hardly give light, so its peak and width are only for information. In our tests in GaN, this method's emission peaks were 0.15 to 0.9 eV too low."]}, "run_times": {"this_property": ["Our DFT code, HSE06 single point (5 atoms, 128 k-points): 8 s on 16 vCPUs (AMD EPYC).", "Our DFT code, r²SCAN single point with band energies (5 atoms, 256 k-points, bands at 4 k-points): 8 s on 4 vCPUs (Intel Xeon).", "Our DFT code, r²SCAN DFPT Γ-point phonons, permittivity and Born charges with their ground state (5 atoms, 500 k-points, 2,916-point k-mesh for the density and further k-points of its own for the field's response): 59 s on 4 vCPUs (AMD EPYC 9R45).", "pydefect, finite-size charge corrections, 16 runs: 2 to 3 s each on 4 vCPUs (AMD EPYC), summing to 33 s.", "Its runs, timed or not, include those on the perfect crystal, and any on an element, but not those behind its hull of competing phases."]}}